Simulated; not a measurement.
{"material": "amorphous SiO₂/largely crystalline HfO₂ with an oxide layer of 75% Th and 25% Sr", "family": "dipole layers between amorphous silica and largely crystalline hafnia", "design": {"dopant": "Sr", "codopant": "Th", "share": 75}, "added_cations_1e14_per_cm2": {"Sr": 1.81, "Th": 5.44}, "method": "Learned potentials made this structure. NEP89 quenched the two films, and PET-MAD relaxed them, and then, with every mass set to 25 u, melted the middle of the stack at 5000 K, held it at 3200 K for 4.5 ps, cooled it to 1400 K in 9 ps and then to 100 K, and relaxed it. r²SCAN at 500 eV (PAW, Γ point, dipole correction) then relaxed it for up to 12 steps, towards 0.12 eV/Å. Atoms tagged 0 stayed where the potentials put them, and those tagged 2 moved as one body. The undoped stacks' and crystalline oxides' values were calculated beforehand in the DFT code, with the same PAW files. A threshold shift is the vacuum step of a blank, which is the same stack with a layer of HfO₂, less this stack's.", "check_against_measurements": "This method missed its check: for six elements, differences between mean shifts were 0.32 V off, where 0.25 was allowed and predicting no change gives 0.44. That supports a large change's direction, and not its size. The other quantities are unchecked. Measured with Sr alone, in other stacks: the most negative of five caps of unknown dose (Kirsch et al., Applied Physics Letters, 2008), whose shifts were 0.25 to 0.6 V in size (Sivasubramani et al., VLSI Symposium 2007). No measured shift was compared for Th.", "limits": "There is no silicon channel, gate metal or fixed charge, and the layer was put at the interface by hand. The potentials have no explicit long-range electrostatics. PET-MAD's energies favour large dipoles more than r²SCAN's do, so it probably exaggerates differences between layers. The slab's free faces can set its gap. The melt's height is fixed by an assumed volume for each oxide, which the added thickness mostly repeats.", "note": "This is one small glass. Its step scatters from glass to glass by 0.6 to 1.2 V, depending on the layer, so only the mean of many is a prediction. A state's shares are as the DFT code divides it among the atoms, and another division would give other shares.", "zero_of_the_shifts": "The blank only adds HfO₂ to HfO₂, which should shift nothing, yet its vacuum step lies 0.26 ± 0.05 V from that of the stack with no layer, for an unknown cause. So the zero of these shifts is unsure by about that much, and those from the blank were mostly more negative than the measured ones.", "threshold_shift_of_all_cells_V": {"mean": -0.555, "standard_error": 0.072, "cells": 128, "mean_from_the_stack_with_no_layer": -0.291}, "r2SCAN": {"vacuum_step_hafnia_less_silica_eV": -0.355, "slab_gap_eV": 4.17, "highest_filled_state_shares": {"O": 0.95, "Si": 0.0, "Hf": 0.03, "Th": 0.01, "Sr": 0.01}, "lowest_empty_state_shares": {"O": 0.58, "Si": 0.07, "Hf": 0.09, "Th": 0.25, "Sr": 0.01}, "threshold_shift_V": -1.238, "largest_force_left_eV_per_angstrom": 0.452, "dopants": {"Sr": {"effective_coordination_number": 5.7, "oxygen_bond_angstrom": 2.496, "share_of_its_oxygens_on_Si": 0.0, "share_of_its_oxygens_on_Hf": 1.0}, "Th": {"effective_coordination_number": 5.41, "oxygen_bond_angstrom": 2.314, "share_of_its_oxygens_on_Si": 0.44, "share_of_its_oxygens_on_Hf": 0.52}}, "Si_O_Si_bridges": 45, "oxygens_on_one_Si": 7, "O_O_bonds": 0}, "structure_from_the_learned_potentials": {"cell_angstrom": [10.5, 10.5, 29.0], "elements": "O O O Si O O Si O O Si Si Si O O Si Si O Si O Si O Si Si Si O O Si O Si O O O Si Si O O Si O O Si O O Si O O O O O O O O O O Si O Si Si O O Si O O O O O O O O Si O O O O O O O Hf Hf Hf Hf Hf Hf O Hf O Hf O O O O Hf O Hf O O O Hf O O Hf O O O O O O Hf Hf O O O O Hf Hf O O O O O O O O O O Hf O O O O O Hf Hf Hf Hf O Hf O Hf O O O O O Hf Th O Th O O O O O O O O O O Sr Sr Th O O O Th Th Th", "tags": "1001000010000011101111011111001000101000010000101111001100011000011101012112222121111112122211222211221111112121212121112122212122112222121212211111111111111111111111", "positions_angstrom": [[2.169, 9.522, 12.596], [1.394, 6.51, 7.33], [8.62, 4.161, 5.073], [9.717, 5.821, 10.341], [8.257, 10.079, 8.613], [5.277, 7.773, 5.545], [3.845, 8.242, 6.113], [9.301, 0.424, 6.511], [5.281, 8.128, 10.203], [4.896, 7.31, 8.823], [1.675, 0.043, 8.698], [8.517, 4.153, 8.201], [9.757, 8.275, 7.244], [2.667, 0.768, 7.662], [8.116, 10.27, 10.217], [6.817, 2.176, 10.944], [5.545, 2.676, 11.891], [6.628, 7.547, 6.399], [4.052, 6.055, 9.554], [1.926, 0.395, 11.79], [4.047, 2.097, 9.804], [8.293, 7.892, 12.16], [4.367, 3.67, 6.116], [5.414, 7.751, 11.793], [9.361, 0.496, 10.911], [8.488, 5.086, 9.543], [9.803, 4.465, 12.897], [10.282, 4.625, 11.299], [2.022, 5.938, 5.948], [6.277, 7.185, 7.966], [7.961, 8.833, 10.91], [3.202, 4.806, 5.981], [3.911, 0.792, 6.651], [8.727, 9.536, 7.162], [6.488, 2.8, 9.453], [3.847, 7.892, 7.717], [9.445, 1.5, 12.283], [3.892, 2.138, 5.693], [4.679, 3.568, 7.705], [0.535, 7.675, 8.051], [0.061, 2.708, 6.242], [6.584, 3.245, 15.339], [7.195, 4.681, 5.743], [7.486, 8.92, 6.331], [1.434, 8.998, 8.295], [0.747, 5.16, 5.231], [1.528, 0.171, 14.929], [3.81, 9.864, 5.87], [0.027, 6.844, 9.374], [6.76, 0.582, 10.627], [6.861, 7.127, 12.316], [3.111, 1.531, 12.171], [7.202, 4.192, 7.281], [10.064, 4.243, 5.892], [9.411, 6.862, 11.583], [3.437, 5.748, 11.075], [5.148, 2.332, 8.634], [7.341, 6.294, 5.682], [0.371, 0.977, 8.497], [3.99, 2.624, 11.33], [2.09, 0.099, 10.228], [2.702, 7.331, 5.358], [9.688, 4.899, 7.344], [8.979, 2.593, 8.318], [5.714, 4.137, 5.265], [2.124, 6.512, 11.573], [3.384, 4.13, 11.374], [8.206, 2.56, 11.63], [9.943, 1.676, 7.366], [4.635, 6.306, 12.1], [5.21, 1.019, 7.647], [5.029, 8.91, 12.797], [10.035, 0.853, 23.927], [4.193, 4.554, 15.195], [2.757, 2.114, 16.77], [1.286, 3.246, 21.911], [3.038, 4.664, 22.392], [1.285, 2.001, 23.499], [8.291, 7.246, 23.502], [6.599, 0.449, 18.553], [6.538, 4.665, 22.392], [8.373, 3.162, 19.687], [10.289, 7.639, 15.747], [8.291, 8.176, 19.831], [10.028, 9.807, 20.192], [1.186, 9.042, 16.392], [6.585, 9.663, 20.274], [8.297, 8.495, 21.92], [6.954, 10.432, 16.215], [1.287, 5.774, 22.112], [10.038, 9.91, 22.405], [1.289, 8.496, 21.919], [1.372, 3.43, 19.712], [2.985, 1.929, 19.588], [10.041, 8.542, 23.882], [3.037, 8.544, 23.875], [8.287, 1.999, 23.497], [3.035, 3.296, 23.867], [10.249, 2.072, 19.468], [6.446, 5.719, 18.633], [10.036, 3.295, 23.872], [4.786, 0.526, 22.108], [6.672, 6.743, 15.303], [1.496, 7.684, 17.953], [3.039, 9.24, 20.197], [3.205, 9.655, 16.562], [4.928, 8.383, 19.819], [4.727, 2.89, 16.151], [4.789, 5.778, 22.104], [1.445, 4.401, 18.051], [6.534, 3.295, 23.863], [3.146, 4.411, 20.293], [3.035, 9.912, 22.401], [3.273, 0.571, 18.064], [3.042, 6.101, 23.92], [4.902, 9.834, 18.44], [8.289, 0.522, 22.113], [10.063, 7.271, 19.813], [8.04, 4.433, 18.229], [5.071, 1.727, 17.867], [3.036, 0.856, 23.923], [8.235, 9.613, 18.39], [1.284, 0.524, 22.114], [4.784, 3.252, 21.909], [6.536, 9.913, 22.4], [0.412, 5.272, 13.79], [6.538, 6.102, 23.92], [6.566, 1.94, 19.928], [8.292, 3.246, 21.911], [8.289, 5.775, 22.108], [9.841, 0.435, 18.414], [4.755, 3.127, 19.717], [4.785, 2.001, 23.493], [4.79, 7.248, 23.498], [10.037, 6.1, 23.924], [10.038, 4.661, 22.397], [6.435, 4.45, 20.255], [1.288, 7.247, 23.503], [10.03, 4.412, 20.264], [6.54, 8.544, 23.872], [9.853, 10.151, 16.48], [4.788, 8.5, 21.916], [6.534, 0.855, 23.921], [1.139, 8.571, 19.736], [8.286, 1.669, 15.478], [8.226, 1.682, 17.972], [0.873, 7.406, 13.324], [2.297, 7.927, 14.886], [7.876, 7.126, 17.92], [8.295, 4.905, 13.313], [6.622, 7.088, 20.17], [9.97, 2.897, 13.31], [0.633, 1.169, 12.344], [4.986, 4.275, 17.986], [8.962, 8.354, 13.53], [10.308, 2.387, 16.077], [4.2, 1.53, 14.746], [3.119, 5.898, 17.125], [10.055, 5.793, 17.86], [8.137, 8.448, 15.978], [8.692, 0.748, 13.526], [1.289, 10.247, 18.281], [4.757, 6.953, 18.464], [1.503, 2.301, 14.855], [6.205, 5.167, 14.001], [3.76, 9.878, 14.394]]}, "structure_after_r2SCAN": {"cell_angstrom": [10.5, 10.5, 29.0], "elements": "O O O Si O O Si O O Si Si Si O O Si Si O Si O Si O Si Si Si O O Si O Si O O O Si Si O O Si O O Si O O Si O O O O O O O O O O Si O Si Si O O Si O O O O O O O O Si O O O O O O O Hf Hf Hf Hf Hf Hf O Hf O Hf O O O O Hf O Hf O O O Hf O O Hf O O O O O O Hf Hf O O O O Hf Hf O O O O O O O O O O Hf O O O O O Hf Hf Hf Hf O Hf O Hf O O O O O Hf Th O Th O O O O O O O O O O Sr Sr Th O O O Th Th Th", "tags": "1001000010000011101111011111001000101000010000101111001100011000011101012112222121111112122211222211221111112121212121112122212122112222121212211111111111111111111111", "positions_angstrom": [[2.024, 9.674, 12.534], [1.394, 6.51, 7.33], [8.62, 4.161, 5.073], [9.786, 5.789, 10.339], [8.257, 10.079, 8.613], [5.277, 7.773, 5.545], [3.845, 8.242, 6.113], [9.301, 0.424, 6.511], [5.278, 8.195, 10.15], [4.896, 7.31, 8.823], [1.675, 0.043, 8.698], [8.517, 4.153, 8.201], [9.757, 8.275, 7.244], [2.667, 0.768, 7.662], [8.144, 10.248, 10.204], [6.896, 2.177, 10.904], [5.648, 2.686, 11.855], [6.628, 7.547, 6.399], [4.124, 6.033, 9.557], [1.916, 0.539, 11.703], [4.059, 2.168, 9.814], [8.378, 7.904, 12.055], [4.367, 3.67, 6.116], [5.473, 7.843, 11.729], [9.412, 0.405, 10.906], [8.533, 5.057, 9.564], [9.981, 4.545, 12.929], [10.394, 4.621, 11.306], [2.022, 5.938, 5.948], [6.277, 7.185, 7.966], [8.004, 8.762, 10.766], [3.202, 4.806, 5.981], [3.911, 0.792, 6.651], [8.727, 9.536, 7.162], [6.524, 2.765, 9.412], [3.847, 7.892, 7.717], [9.531, 1.528, 12.175], [3.892, 2.138, 5.693], [4.679, 3.568, 7.705], [0.535, 7.675, 8.051], [0.061, 2.708, 6.242], [6.794, 3.552, 15.181], [7.195, 4.681, 5.743], [7.486, 8.92, 6.331], [1.434, 8.998, 8.295], [0.747, 5.16, 5.231], [1.845, 0.644, 14.729], [3.81, 9.864, 5.87], [0.055, 6.827, 9.359], [6.815, 0.573, 10.656], [6.924, 7.191, 12.248], [3.236, 1.508, 12.156], [7.202, 4.192, 7.281], [10.064, 4.243, 5.892], [9.482, 6.847, 11.551], [3.511, 5.782, 11.087], [5.148, 2.332, 8.634], [7.341, 6.294, 5.682], [0.371, 0.977, 8.497], [4.084, 2.667, 11.349], [2.189, 0.134, 10.182], [2.702, 7.331, 5.358], [9.688, 4.899, 7.344], [8.979, 2.593, 8.318], [5.714, 4.137, 5.265], [2.185, 6.553, 11.51], [3.484, 4.172, 11.458], [8.321, 2.579, 11.532], [9.943, 1.676, 7.366], [4.689, 6.419, 12.078], [5.21, 1.019, 7.647], [5.166, 9.051, 12.688], [10.472, 1.37, 23.574], [4.364, 4.86, 15.043], [3.077, 2.441, 16.709], [1.723, 3.763, 21.558], [3.476, 5.18, 22.039], [1.723, 2.518, 23.146], [8.729, 7.762, 23.149], [7.008, 0.919, 18.294], [6.975, 5.182, 22.039], [8.781, 3.657, 19.347], [10.629, 7.963, 15.442], [8.731, 8.697, 19.5], [10.443, 10.316, 19.857], [1.522, 9.433, 16.121], [7.007, 10.144, 19.962], [8.734, 9.012, 21.567], [7.27, 10.911, 15.957], [1.725, 6.291, 21.759], [10.476, 10.427, 22.052], [1.727, 9.012, 21.566], [1.799, 3.874, 19.353], [3.38, 2.375, 19.368], [10.479, 9.059, 23.528], [3.474, 9.061, 23.522], [8.724, 2.516, 23.144], [3.473, 3.813, 23.514], [10.644, 2.548, 19.156], [6.877, 6.192, 18.268], [10.474, 3.812, 23.519], [5.224, 1.042, 21.755], [6.875, 7.055, 15.357], [1.878, 8.117, 17.68], [3.476, 9.862, 19.756], [3.562, 10.078, 16.316], [5.385, 8.806, 19.498], [4.973, 3.221, 16.033], [5.226, 6.295, 21.751], [1.852, 4.785, 17.628], [6.972, 3.812, 23.51], [3.548, 4.91, 19.928], [3.473, 10.429, 22.048], [3.673, 0.823, 17.986], [3.479, 6.618, 23.567], [5.404, 10.164, 18.058], [8.727, 1.039, 21.76], [10.481, 7.768, 19.528], [8.462, 4.91, 17.859], [5.386, 2.11, 17.724], [3.474, 1.372, 23.57], [8.657, 10.139, 18.074], [1.722, 1.04, 21.761], [5.222, 3.768, 21.556], [6.974, 10.43, 22.048], [0.655, 5.298, 13.787], [6.976, 6.618, 23.566], [6.986, 2.433, 19.661], [8.73, 3.763, 21.558], [8.727, 6.292, 21.755], [10.252, 0.997, 17.975], [5.161, 3.585, 19.418], [5.223, 2.518, 23.14], [5.228, 7.765, 23.146], [10.475, 6.617, 23.572], [10.476, 5.178, 22.044], [6.877, 4.956, 19.899], [1.726, 7.764, 23.15], [10.474, 4.911, 19.893], [6.977, 9.06, 23.519], [10.17, 10.421, 16.138], [5.226, 9.017, 21.563], [6.972, 1.372, 23.568], [1.511, 9.074, 19.43], [8.596, 2.104, 15.24], [8.546, 2.186, 17.678], [1.044, 7.561, 13.296], [2.615, 8.269, 14.7], [8.356, 7.621, 17.637], [8.506, 5.077, 13.334], [7.068, 7.577, 19.814], [10.005, 2.979, 13.42], [0.703, 1.544, 11.988], [5.403, 4.69, 17.674], [9.063, 8.467, 13.369], [10.655, 2.525, 16.21], [4.36, 2.002, 14.544], [3.512, 6.386, 16.849], [10.487, 6.26, 17.591], [8.442, 8.881, 15.72], [8.862, 0.775, 13.453], [1.64, 10.674, 17.948], [5.143, 7.355, 18.206], [1.838, 2.805, 14.95], [6.389, 5.499, 14.012], [3.934, 10.338, 14.132]]}, "run_times": ["melt and quench of 2 cells with the learned potential PET-MAD, 64 runs (166 atoms): 2,112 to 5,669 s each on 4 vCPUs (AMD EPYC, Intel Xeon).", "r²SCAN relaxation, 128 runs (166 atoms): 172 to 1,540 s each on 16 vCPUs (AMD EPYC, Intel Xeon).", "HSE06 single point, 4 runs (166 atoms): 456 to 964 s each on 16 vCPUs (AMD EPYC, Intel Xeon)."]}